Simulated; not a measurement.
{"formula": "Mg3Rh3Sb", "space_group": "R-3m", "property": "electric field gradients and quadrupole couplings", "method": {"name": "r²SCAN", "program": "dft", "known_error": "In our tests on 74 crystals, 83 quadrupole couplings of various elements lay typically 10% from the measured ones, and within 25% four times in five, though small ones can be far off."}, "notes": ["The gradients are for atoms at rest. Vzz is the tensor's principal value of largest size. A coupling is the size of eQVzz/h, for the isotope's tabulated quadrupole moment Q (Stone, IAEA, INDC(NDS)-0833, 2021).", "Spin–orbit coupling is left out, which can move the gradients at and beside Sb. In our tests it moved some heavy elements' by next to nothing, and Bi's in Bi₂Se₃ by over half."], "caution": "Some of these results are doubtful; see the notes after them.", "structure": {"cell": {"a": 8.739, "c": 5.412}, "sites": [["Mg", "9d", 0.5, 0, 0.5], ["Rh", "9e", 0.5, 0, 0], ["Sb", "3b", 0, 0, 0.5]], "relaxed_in": "r²SCAN", "starting_structure": "a calculated one from the Alexandria database"}, "values": {"sites": {"Mg": {"Vzz_1e21_V_per_m2": 2.4, "asymmetry": 0.44, "isotope": "25Mg", "quadrupole_coupling_size_MHz": 11.6, "highest_NQR_line_MHz": 3.35}, "Rh": {"Vzz_1e21_V_per_m2": 3.19, "asymmetry": 0.89}, "Sb": {"Vzz_1e21_V_per_m2": 4.52, "asymmetry": 0.0, "Vzz_axis": "along c", "isotope": "121Sb", "quadrupole_coupling_size_MHz": 59.3, "highest_NQR_line_MHz": 17.8}}}, "ground_state": {"method": "r²SCAN", "program": "dft", "energy_above_hull_meV_per_atom": 41, "magnetic_order": "none"}, "notes_on_the_results": {"notes": ["By Löwdin's projections, Sb's p orbital along the axis of Vzz holds 1.31 electrons, and the two across it 1.22 each on average. These counts move charge from anions to cations, so they compare only between sites with like neighbours, and to about 0.03 electron. In our tests an imbalance of under 0.2 electron followed the gradient poorly.", "At Mg and Rh, a coarser mesh of k-points may change the gradient by up to a quarter, or by 0.04 × 10²¹ V/m² where it is small.", "Where the asymmetry is near 1, Vzz's sign and axis say little."]}, "run_times": {"this_property": ["r²SCAN single point with electric field gradients (7 atoms, 15×15×15 k-mesh): 12 s on 16 vCPUs (AMD EPYC).", "r²SCAN single point with electric field gradients (7 atoms, 12×12×12 k-mesh): 19 s on 4 vCPUs (AMD EPYC).", "r²SCAN single point (7 atoms, 9×9×9 k-mesh): 15 s on 4 vCPUs (AMD EPYC).", "Together these used 5.5 vCPU-minutes."]}}